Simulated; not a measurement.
{"formula": "Cu2ZnGeSe2S2", "space_group": "Fmm2", "property": "electronic permittivity and Born charges", "method": {"name": "HSE06 perturbation theory, with the ions held, on the structure from r²SCAN", "program": "dft", "known_error": "In our tests of HSE06 on 19 crystals without moments, the electronic permittivity was typically 2% from the measured one, and at worst 35% too low."}, "notes": ["The structure's stability wasn't tested in HSE06.", "The remaining notes are on the crystal's structure and ground state.", "r²SCAN puts Cu's and Ag's filled d levels too high, so such a compound's gap is typically 0.6 to 1.1 eV too narrow, and can close."], "caution": "Some of these results are doubtful; see the notes after them.", "structure": {"cell": {"a": 7.619, "b": 7.723, "c": 10.919}, "sites": [["Cu", "8b", 0.25, 0.25, 0], ["Zn", "4a", 0, 0, 0.2289], ["Ge", "4a", 0, 0, 0.7338], ["Se", "8c", 0, 0.2466, 0.8647], ["S", "8d", 0.2404, 0, 0.6087]], "relaxed_in": "r²SCAN", "starting_structure": "a calculated one from the Materials Project"}, "values": {"electronic_permittivity": null, "refractive_index": null, "principal_refractive_indices": null, "birefringence": null, "reflectance_below_the_gap": null, "electronic_polarisability_Å3_per_formula_unit": null, "electronic_permittivity_tensor": null, "born_charges_e": null}, "ground_state": {"method": "r²SCAN", "program": "dft", "energy_above_hull_meV_per_atom": 16, "magnetic_order": "none"}, "notes_on_the_results": {"notes": ["The numbers that follow are only as calculated, and are too unsure to count as results. The response to a field didn't converge with the k-points of our usual mesh, and no finer one was run.", "Electronic permittivity ε∞, with the ions held: 6.82 along a, 7.25 along b and 7.61 along c, with a mean of 7.23. Well below the gap and above the vibrations, the mean gives a refractive index of 2.689, and the birefringence is 0.147.", "Born charges in e, as means over directions: Cu +0.80, Zn +2.17 (principal values +1.65, +2.43 and +2.44), Ge +2.80, Se −1.50 (principal values −2.12, −1.41 and −0.96), S −1.79 (principal values −2.56, −1.62 and −1.18).", "Where the gap without exact exchange is narrow or closed, as it is here, HSE06's electronic permittivity can be far off.", "The remaining notes are on the crystal's structure and ground state.", "Another structure of this formula, one from the Materials Project in space group Pmn2_1, lies 9 meV per atom below the crystal."]}, "run_times": {"this_property": ["HSE06 single point (8 atoms, 4×4×4 k-mesh): 50 s on 16 vCPUs (Intel Xeon).", "HSE06 DFPT permittivity and Born charges with their ground state (8 atoms, 4×4×4 k-mesh): 20 min on 16 vCPUs (Intel Xeon).", "Together these used 5.5 vCPU-hours."]}}